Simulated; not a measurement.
{"formula": "NaHgAs", "space_group": "Fddd", "property": "spin–orbit splittings at the band edges", "method": {"name": "r²SCAN with spin–orbit coupling", "program": "dft", "known_error": "In our tests on 11 semiconductors with no atom heavier than tellurium, r²SCAN's split-off energies were typically 5% under the measured ones (in Carrier and Wei, arXiv:cond-mat/0403409), while its gaps are usually too narrow, and its spin splittings have had only one test against measurement (Sakano et al., arXiv:1205.3005)."}, "notes": ["The bands, and so the gap, were made self-consistent with spin–orbit coupling, with no atom moved.", "The crystal has an inversion, which with time reversal keeps every level twofold, so no band's spins are split.", "Coordinates of k are in the reciprocal axes of the conventional cell.", "The remaining notes are on the crystal's structure and ground state.", "Without spin–orbit coupling, a narrow gap in r²SCAN+rVV10 of a compound of Sb, Te, Hg or Tl can be too wide as well as too narrow."], "caution": "The crystal's structure or ground state is in some doubt; see the notes after the results.", "structure": {"origin_choice": 2, "cell": {"a": 10.118, "b": 10.224, "c": 12.827}, "sites": [["Na", "16g", 0.125, 0.125, 0.488], ["Hg", "16c", 0, 0, 0], ["As", "16f", 0.125, 0.3921, 0.125]], "relaxed_in": "r²SCAN+rVV10", "starting_structure": "a calculated one from the Open Quantum Materials Database"}, "values": {"r²SCAN_gap_without_the_coupling_eV": 1.05, "r²SCAN_gap_with_the_coupling_eV": 1.01, "valence_top_at": "near k = (0, 0.98, 0)", "conduction_bottom_at": "Γ", "valence_spin_splitting_meV": 0, "valence_spin_splitting_coefficient_α_eV_Å": 0, "conduction_spin_splitting_meV": 0, "conduction_spin_splitting_coefficient_α_eV_Å": 0}, "ground_state": {"method": "r²SCAN+rVV10", "program": "dft", "energy_above_hull_meV_per_atom": 20, "magnetic_order": "none"}, "notes_on_the_results": {"notes": ["Without the coupling, neither edge is a threefold level that lies clear of the other bands, so no split-off energy is given.", "The remaining notes are on the crystal's structure and ground state.", "Another structure of this formula, one built by analogy with a form of NaCdAs, in space group Pnma, lies 6 meV per atom below the crystal."]}, "run_times": {"this_property": ["r²SCAN single point, 2 runs (12 atoms): 9 s (32 k-points) and 14 s (128 k-points) on 4 vCPUs (AMD EPYC).", "r²SCAN single point with band energies, 5 runs (12 atoms, 32 k-points): from 12 s (bands at 15 k-points) to 17 s (bands at 46 k-points) on 4 vCPUs (AMD EPYC), summing to 69 s.", "r²SCAN+SOC single point with band energies (12 atoms, 32 k-points, with a search for the band edges over many further k-points): 13 s on 16 vCPUs (AMD EPYC).", "Together these used 9.6 vCPU-minutes."]}}